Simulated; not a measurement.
{"formula": "Cu2NiTi3S8", "space_group": "R-3m", "property": "band gap", "method": {"name": "HSE06, without phonons or spin–orbit coupling", "program": "dft", "known_error": "In our tests on 44 magnetic insulators of 3d metals, HSE06 missed the measured gap, mostly an edge of absorption, by 0.7 eV on average, and was usually too wide."}, "notes": ["Whether the gap is direct is judged in the zone of the magnetic cell, which is twice as large as the crystal's primitive cell and folds its bands.", "HSE06 can open a false gap in a magnetic chalcogenide, pnictide or intermetallic compound of V, Cr, Fe, Co or Ni that is really a metal, or make a real gap far too wide: in one of our tests three times the measured one.", "The remaining notes are on the crystal's structure and ground state.", "r²SCAN can give a metal moments that are too large, or that the real one lacks, and can choose the wrong order."], "caution": "The crystal's structure or ground state is in some doubt; see the notes after the results.", "structure": {"cell": {"a": 7.004, "c": 17.335}, "sites": [["Cu", "6c", 0, 0, 0.3774], ["Ni", "3a", 0, 0, 0], ["Ti", "9d", 0.5, 0, 0.5], ["S", "6c", 0, 0, 0.2466], ["S", "18h", 0.1576, 0.8424, 0.085]], "relaxed_in": "r²SCAN", "starting_structure": "a calculated one from the Materials Project"}, "values": {"band_gap_eV": 0.13, "gap_type": "direct", "least_direct_gap_eV": 0.13}, "ground_state": {"method": "r²SCAN", "program": "dft", "energy_above_hull_meV_per_atom": 0, "band_gap_eV": 0.0, "magnetic_order": "antiferromagnetic"}, "notes_on_the_results": {"notes": ["The remaining notes are on the crystal's structure and ground state.", "The ground state's bands, in r²SCAN, touch or overlap only slightly, and that functional can close a real gap."]}, "run_times": {"this_property": ["HSE06 single point with band energies, 4 runs (28 atoms, 32 k-points, spin-polarised): from 72 s (bands at 3 k-points) to 2.0 min (bands at 2 k-points) on 32 vCPUs (AMD EPYC), summing to 5.9 min.", "PBEsol+U single point, 4 runs (28 atoms, 4 k-points, spin-polarised): 9 to 14 s each on 4 vCPUs (AMD EPYC), summing to 48 s.", "PBEsol+U search for the lowest filling of the orbitals (28 atoms, 4 k-points, spin-polarised, light settings): 16 s on 4 vCPUs (AMD EPYC).", "PBEsol+U single point, 2 runs (28 atoms, 4 k-points, spin-polarised): 26 to 27 s each on 4 vCPUs (AMD EPYC).", "Together these used 3.3 vCPU-hours."]}}